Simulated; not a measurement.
{"series": "Mo adatoms on Ta(110), with a solute in a quarter of its top layer", "what_changes": "the solute", "about": "These values are gathered from the members' own records, and the series may have further members that aren't given here. A pair of members is compared in the methods that have both. The methods disagree on it if two put it in opposite orders, each by more than any stated margin, and it's otherwise too close to tell if one is within that margin. Signs are counted likewise. A percentage is null where the mean size is within the margin. Agreement between methods doesn't show that they're right.", "quantities": [{"quantity": "barrier for hopping, in the easiest direction, in eV", "methods_and_checks": [{"for": ["none"], "about": "Plane-wave PAW in the DFT code. Sites and paths were searched on a learned potential that was corrected to each member's first method, and were converged in every semilocal one, while any hybrid's values are single points. A barrier for hopping is the highest saddle on the lowest route that was found from the adatom's lowest site to a copy of it, less that site's energy. On flat faces, mostly of metals, r²SCAN+rVV10's barriers have a median error of 26% against 87 measurements, which misses our mark of 20%."}, {"for": ["Mg", "Al", "Ti", "Cr", "Mn", "Co", "Ni", "Cu", "Zn", "Ga", "Zr", "Mo", "Ru", "Pd", "Ag", "In", "Sn", "W", "Ir", "Pt", "Au", "Pb"], "about": "Plane-wave PAW in the DFT code. Sites and paths were searched on a learned potential that was corrected to each member's first method, and were converged in every semilocal one, while any hybrid's values are single points. A barrier for hopping is the highest saddle on the lowest route that was found from the adatom's lowest site to a copy of it, less that site's energy. On flat faces, mostly of metals, r²SCAN+rVV10's barriers have a median error of 26% against 87 measurements, which misses our mark of 20%. No strained, capped, alloyed or partly covered metal was among them."}], "members": [{"member": "none", "r²SCAN+rVV10": 0.618, "PBEsol": 0.62, "RPBE": 0.611}, {"member": "Mg", "note": "Its own record lists a doubt, and the adatom is only metastable on the surface. A rearranged structure has an adsorption energy of -6.70 eV in r²SCAN+rVV10.", "r²SCAN+rVV10": 1.529, "PBEsol": 1.702, "RPBE": 1.654}, {"member": "Al", "r²SCAN+rVV10": 1.288, "PBEsol": 1.327, "RPBE": 1.266}, {"member": "Ti", "note": "Its own record lists a doubt.", "PBEsol": 0.697, "r²SCAN+rVV10": 0.695, "RPBE": 0.668}, {"member": "Cr", "PBEsol": 1.704, "r²SCAN+rVV10": 1.423, "RPBE": 1.47}, {"member": "Mn", "note": "Its own record lists a doubt, and the adatom is only metastable on the surface. In PBEsol its slab has a lower, reconstructed top layer, from which any adsorption energy counts.", "PBEsol": 1.811, "r²SCAN+rVV10": 1.292, "RPBE": 1.495}, {"member": "Co", "note": "Its own record lists a doubt, and the adatom is only metastable on the surface.", "PBEsol": 1.892, "r²SCAN+rVV10": 1.647, "RPBE": 1.644}, {"member": "Ni", "note": "Its own record lists a doubt.", "PBEsol": 1.615, "r²SCAN+rVV10": 1.636, "RPBE": 1.43}, {"member": "Cu", "r²SCAN+rVV10": 1.323, "PBEsol": 1.313, "RPBE": 1.164}, {"member": "Zn", "r²SCAN+rVV10": 1.251, "PBEsol": 1.257, "RPBE": 1.201}, {"member": "Ga", "r²SCAN+rVV10": 1.426, "PBEsol": 1.396, "RPBE": 1.304}, {"member": "Zr", "note": "Its own record lists a doubt.", "r²SCAN+rVV10": 1.36, "PBEsol": 1.384, "RPBE": 1.348}, {"member": "Mo", "note": "Its own record lists a doubt.", "r²SCAN+rVV10": 1.103, "PBEsol": 1.123, "RPBE": 1.07}, {"member": "Ru", "note": "Its own record lists a doubt.", "r²SCAN+rVV10": 1.337, "PBEsol": 1.401, "RPBE": 1.257}, {"member": "Pd", "r²SCAN+rVV10": 1.161, "PBEsol": 1.143, "RPBE": 1.019}, {"member": "Ag", "r²SCAN+rVV10": 1.11, "PBEsol": 1.178, "RPBE": 1.14}, {"member": "In", "r²SCAN+rVV10": 1.381, "PBEsol": 1.655, "RPBE": 1.575}, {"member": "Sn", "r²SCAN+rVV10": 1.483, "PBEsol": 1.621, "RPBE": 1.558}, {"member": "W", "r²SCAN+rVV10": 1.22, "PBEsol": 1.197, "RPBE": 1.168}, {"member": "Ir", "r²SCAN+rVV10": 1.557, "PBEsol": 1.562, "RPBE": 1.45}, {"member": "Pt", "r²SCAN+rVV10": 1.477, "PBEsol": 1.431, "RPBE": 1.323}, {"member": "Au", "r²SCAN+rVV10": 1.295, "PBEsol": 1.285, "RPBE": 1.235}, {"member": "Pb", "note": "Its own record lists a doubt, and the adatom is only metastable on the surface. A rearranged structure has an adsorption energy of -5.83 eV in r²SCAN+rVV10.", "r²SCAN+rVV10": 1.31, "PBEsol": 1.401, "RPBE": 1.241}], "agreement": {"margin": 0.02, "all methods": {"on_each_member's_sign": {"agree": 23, "disagree": 0}, "on_each_pair's_order": {"agree": 197, "disagree": 33, "too_close_to_tell": 23}}, "PBEsol against r²SCAN+rVV10": {"on_each_member's_sign": {"agree": 23, "disagree": 0}, "on_each_pair's_order": {"agree": 207, "disagree": 24, "too_close_to_tell": 22}, "mean_difference": 0.078, "mean_absolute_difference_as_percent_of_the_mean_size": 7.0, "mean_absolute_difference_in_changes_between_members_as_percent_of_their_mean_size": 51.5}, "RPBE against r²SCAN+rVV10": {"on_each_member's_sign": {"agree": 23, "disagree": 0}, "on_each_pair's_order": {"agree": 207, "disagree": 27, "too_close_to_tell": 19}, "mean_difference": -0.0274, "mean_absolute_difference_as_percent_of_the_mean_size": 6.6, "mean_absolute_difference_in_changes_between_members_as_percent_of_their_mean_size": 44.8}}}, {"quantity": "adsorption energy, in eV", "methods_and_checks": ["Plane-wave PAW in the DFT code. Sites and paths were searched on a learned potential that was corrected to each member's first method, and were converged in every semilocal one, while any hybrid's values are single points. An adsorption energy is from the clean slab and the free atom, and is negative where the atom binds. Against 26 measured adsorption energies of metal atoms, nearly all on metals, r²SCAN+rVV10's median error is 26% (0.53 eV; always guessing the measured median gives 15%), and it binds too strongly in 21. That misses our mark of 10%."], "members": [{"member": "none", "r²SCAN+rVV10": -4.874, "PBEsol": -5.882, "RPBE": -4.724}, {"member": "Mg", "note": "Its own record lists a doubt, and the adatom is only metastable on the surface. A rearranged structure has an adsorption energy of -6.70 eV in r²SCAN+rVV10.", "r²SCAN+rVV10": -4.633, "PBEsol": -5.719, "RPBE": -4.543}, {"member": "Al", "r²SCAN+rVV10": -4.833, "PBEsol": -5.826, "RPBE": -4.718}, {"member": "Si", "note": "Its own record lists a doubt, and the adatom is only metastable on the surface.", "r²SCAN+rVV10": -5.225, "PBEsol": -6.293, "RPBE": -5.045}, {"member": "Ti", "note": "Its own record lists a doubt.", "PBEsol": -5.856, "r²SCAN+rVV10": -4.758, "RPBE": -4.686}, {"member": "Cr", "PBEsol": -6.493, "r²SCAN+rVV10": -5.068, "RPBE": -5.129}, {"member": "Mn", "note": "Its own record lists a doubt, and the adatom is only metastable on the surface. In PBEsol its slab has a lower, reconstructed top layer, from which any adsorption energy counts.", "PBEsol": -6.443, "r²SCAN+rVV10": -5.032, "RPBE": -5.071}, {"member": "Co", "note": "Its own record lists a doubt, and the adatom is only metastable on the surface.", "PBEsol": -6.211, "r²SCAN+rVV10": -5.052, "RPBE": -4.888}, {"member": "Ni", "note": "Its own record lists a doubt.", "PBEsol": -5.963, "r²SCAN+rVV10": -4.97, "RPBE": -4.683}, {"member": "Cu", "r²SCAN+rVV10": -4.715, "PBEsol": -5.712, "RPBE": -4.465}, {"member": "Zn", "r²SCAN+rVV10": -4.765, "PBEsol": -5.749, "RPBE": -4.545}, {"member": "Ga", "r²SCAN+rVV10": -4.925, "PBEsol": -5.9, "RPBE": -4.714}, {"member": "Ge", "note": "Its own record lists a doubt, and the adatom is only metastable on the surface. In r²SCAN+rVV10 its slab has a lower, reconstructed top layer, from which any adsorption energy counts.", "r²SCAN+rVV10": -4.937, "PBEsol": -5.965, "RPBE": -4.772}, {"member": "Zr", "note": "Its own record lists a doubt.", "r²SCAN+rVV10": -4.972, "PBEsol": -5.936, "RPBE": -4.803}, {"member": "Mo", "note": "Its own record lists a doubt.", "r²SCAN+rVV10": -5.038, "PBEsol": -6.068, "RPBE": -4.876}, {"member": "Ru", "note": "Its own record lists a doubt.", "r²SCAN+rVV10": -4.798, "PBEsol": -5.856, "RPBE": -4.608}, {"member": "Pd", "r²SCAN+rVV10": -4.552, "PBEsol": -5.541, "RPBE": -4.308}, {"member": "Ag", "r²SCAN+rVV10": -4.288, "PBEsol": -5.282, "RPBE": -4.09}, {"member": "In", "r²SCAN+rVV10": -4.197, "PBEsol": -5.329, "RPBE": -4.163}, {"member": "Sn", "r²SCAN+rVV10": -4.125, "PBEsol": -5.193, "RPBE": -4.024}, {"member": "Sb", "note": "Its own record lists a doubt, and the adatom is only metastable on the surface. A rearranged structure has an adsorption energy of -6.51 eV in r²SCAN+rVV10. In r²SCAN+rVV10 and RPBE its slab has a lower, reconstructed top layer, from which any adsorption energy counts.", "r²SCAN+rVV10": -4.232, "PBEsol": -5.353, "RPBE": -4.186}, {"member": "W", "r²SCAN+rVV10": -5.195, "PBEsol": -6.194, "RPBE": -5.019}, {"member": "Ir", "r²SCAN+rVV10": -4.884, "PBEsol": -5.889, "RPBE": -4.685}, {"member": "Pt", "r²SCAN+rVV10": -4.802, "PBEsol": -5.77, "RPBE": -4.56}, {"member": "Au", "r²SCAN+rVV10": -4.609, "PBEsol": -5.548, "RPBE": -4.358}, {"member": "Pb", "note": "Its own record lists a doubt, and the adatom is only metastable on the surface. A rearranged structure has an adsorption energy of -5.83 eV in r²SCAN+rVV10.", "r²SCAN+rVV10": -3.922, "PBEsol": -5.103, "RPBE": -3.919}, {"member": "Bi", "note": "Its own record lists a doubt, and the adatom is only metastable on the surface. A rearranged structure has an adsorption energy of -6.74 eV in r²SCAN+rVV10. In r²SCAN+rVV10, PBEsol and RPBE its slab has a lower, reconstructed top layer, from which any adsorption energy counts.", "r²SCAN+rVV10": -3.966, "PBEsol": -5.052, "RPBE": -3.808}], "agreement": {"margin": 0.02, "all methods": {"on_each_member's_sign": {"agree": 27, "disagree": 0}, "on_each_pair's_order": {"agree": 312, "disagree": 19, "too_close_to_tell": 20}}, "PBEsol against r²SCAN+rVV10": {"on_each_member's_sign": {"agree": 27, "disagree": 0}, "on_each_pair's_order": {"agree": 324, "disagree": 11, "too_close_to_tell": 16}, "mean_difference": -1.07, "mean_absolute_difference_as_percent_of_the_mean_size": 22.6, "mean_absolute_difference_in_changes_between_members_as_percent_of_their_mean_size": 28.7}, "RPBE against r²SCAN+rVV10": {"on_each_member's_sign": {"agree": 27, "disagree": 0}, "on_each_pair's_order": {"agree": 318, "disagree": 15, "too_close_to_tell": 18}, "mean_difference": 0.147, "mean_absolute_difference_as_percent_of_the_mean_size": 3.3, "mean_absolute_difference_in_changes_between_members_as_percent_of_their_mean_size": 24.9}}}, {"quantity": "barrier for exchange with a surface atom, in eV", "methods_and_checks": ["Plane-wave PAW in the DFT code. Sites and paths were searched on a learned potential that was corrected to each member's first method, and were converged in every semilocal one, while any hybrid's values are single points. In an exchange the adatom takes a surface atom's place, and that atom becomes the adatom. On flat faces, mostly of metals, r²SCAN+rVV10's barriers have a median error of 26% against 87 measurements, which misses our mark of 20%. No strained, capped, alloyed or partly covered metal was among them."], "members": [{"member": "Mg", "note": "Its own record lists a doubt, and the adatom is only metastable on the surface. A rearranged structure has an adsorption energy of -6.70 eV in r²SCAN+rVV10.", "r²SCAN+rVV10": 0.802, "PBEsol": 0.835, "RPBE": 0.771}, {"member": "Al", "r²SCAN+rVV10": 1.576, "PBEsol": 1.447, "RPBE": 1.429}, {"member": "Cr", "PBEsol": 0.644, "r²SCAN+rVV10": 1.153, "RPBE": 0.928}, {"member": "Mn", "note": "Its own record lists a doubt, and the adatom is only metastable on the surface. In PBEsol its slab has a lower, reconstructed top layer, from which any adsorption energy counts.", "PBEsol": 0.403, "r²SCAN+rVV10": 0.853, "RPBE": 0.686}, {"member": "Co", "note": "Its own record lists a doubt, and the adatom is only metastable on the surface.", "PBEsol": 0.198, "r²SCAN+rVV10": 0.376, "RPBE": 0.283}, {"member": "Ni", "note": "Its own record lists a doubt.", "PBEsol": 0.251, "r²SCAN+rVV10": 0.246, "RPBE": 0.326}, {"member": "Cu", "r²SCAN+rVV10": 0.584, "PBEsol": 0.575, "RPBE": 0.631}, {"member": "Zn", "r²SCAN+rVV10": 1.11, "PBEsol": 1.005, "RPBE": 0.837}, {"member": "Ga", "r²SCAN+rVV10": 1.18, "PBEsol": 1.072, "RPBE": 0.996}, {"member": "Ru", "note": "Its own record lists a doubt.", "r²SCAN+rVV10": 1.182, "PBEsol": 1.162, "RPBE": 1.083}, {"member": "Pd", "r²SCAN+rVV10": 1.078, "PBEsol": 1.068, "RPBE": 0.994}, {"member": "Ag", "r²SCAN+rVV10": 0.692, "PBEsol": 0.717}, {"member": "In", "r²SCAN+rVV10": 0.925, "PBEsol": 0.931, "RPBE": 0.807}, {"member": "Sn", "r²SCAN+rVV10": 1.033, "PBEsol": 0.924, "RPBE": 0.812}, {"member": "Ir", "r²SCAN+rVV10": 1.363, "PBEsol": 1.339, "RPBE": 1.176}, {"member": "Pt", "r²SCAN+rVV10": 1.308, "PBEsol": 1.278, "RPBE": 1.12}, {"member": "Au", "r²SCAN+rVV10": 1.113, "PBEsol": 1.068, "RPBE": 0.762}, {"member": "Pb", "note": "Its own record lists a doubt, and the adatom is only metastable on the surface. A rearranged structure has an adsorption energy of -5.83 eV in r²SCAN+rVV10.", "r²SCAN+rVV10": 0.668, "PBEsol": 0.707, "RPBE": 0.572}], "agreement": {"margin": 0.02, "all methods": {"on_each_member's_sign": {"agree": 18, "disagree": 0}, "on_each_pair's_order": {"agree": 128, "disagree": 19, "too_close_to_tell": 6}}, "PBEsol against r²SCAN+rVV10": {"on_each_member's_sign": {"agree": 18, "disagree": 0}, "on_each_pair's_order": {"agree": 132, "disagree": 14, "too_close_to_tell": 7}, "mean_difference": -0.0899, "mean_absolute_difference_as_percent_of_the_mean_size": 10.6, "mean_absolute_difference_in_changes_between_members_as_percent_of_their_mean_size": 37.5}, "RPBE against r²SCAN+rVV10": {"on_each_member's_sign": {"agree": 17, "disagree": 0}, "on_each_pair's_order": {"agree": 123, "disagree": 8, "too_close_to_tell": 5}, "mean_difference": -0.137, "mean_absolute_difference_as_percent_of_the_mean_size": 15.7, "mean_absolute_difference_in_changes_between_members_as_percent_of_their_mean_size": 30.8}}}]}